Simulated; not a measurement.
{"formula": "Pd8In2S", "space_group": "Immm", "property": "Bader charges", "method": {"name": "r²SCAN, with Bader's analysis of the density", "program": "our DFT code", "known_error": "In our tests on over 100 crystals, our DFT code's and VASP's mean charges of an element differed by 0.01 e in the median, and by about 0.3 e at most, in perchlorates, where our DFT code's match a calculation with all the electrons."}, "notes": ["Sites are numbered by element in the order of the structure's list, and are given only where an element's atoms differ by 0.05 e or more.", "A Bader charge is not an oxidation state: in a salt it's usually smaller, and in an alloy it also counts how the atoms share the space.", "Our own script averages the atoms' charges, and gives any maximum of the density on a bond between two like atoms of a non-metal or metalloid to those atoms.", "Electrons between the atoms, as in an electride, count as an atom's unless the density has a maximum there."], "structure": {"cell": {"a": 4.571, "b": 5.681, "c": 13.551}, "sites": [["Pd", "4g", 0, 0.2469, 0], ["Pd", "4i", 0, 0, 0.1909], ["Pd", "8l", 0, 0.2435, 0.3695], ["In", "4j", 0.5, 0, 0.3155], ["S", "2b", 0, 0.5, 0.5]], "relaxed_in": "r²SCAN", "starting_structure": "a calculated one from the Alexandria database"}, "values": {"mean_charges_e": {"Pd": -0.16, "In": 0.83, "S": -0.36}, "charges_of_unlike_sites_e": {"Pd1": -0.07, "Pd2": -0.28, "Pd3": -0.15}, "mean_basin_volumes_Å3": {"Pd": 16.6, "In": 14.8, "S": 13.6}}, "ground_state": {"method": "r²SCAN", "program": "our DFT code", "energy_above_hull_meV_per_atom": 49, "magnetic_order": "none"}, "notes_on_the_results": {"notes": ["The remaining notes are on the crystal's structure and ground state.", "Another structure of this formula, one built by analogy with a form of Pd₈In₂Se, in space group P4/mmm, lies 44 meV per atom below the crystal."]}, "run_times": {"this_property": ["Our DFT code, r²SCAN single point with Bader charges (11 atoms, 540 k-points): 52 s on 4 vCPUs (Intel Xeon)."]}}